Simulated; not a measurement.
{"formula": "GdCBr", "space_group": "C2/m", "property": "one free layer's structure and bands, and the energy to peel it off the crystal", "method": {"name": "r²SCAN+rVV10", "program": "dft", "known_error": "Layers with moments or a Hubbard U are all but untested against measurement, and in our tests of r²SCAN+rVV10 on others its exfoliation energies lay within the wide scatter of measurements for three crystals and 35% under the one measurement for a fourth, and of gapless layers only graphene has been compared, whose work function it put 0.3 eV too low."}, "notes": ["The layer's values leave out spin–orbit coupling.", "The free layer keeps the order of spins that it has within the crystal, and no other was tried.", "Without a Hubbard U, r²SCAN can turn an insulating oxide or halide with moments into a metal, so the real layer may have a gap.", "The shortest contact between the crystal's layers is Br–Br.", "The layer was relaxed with about 14 Å of vacuum between its images, keeping its symmetry, and wasn't tested for distortions or unstable vibrations. Its cell is converged to about 0.3% by its stress, with any steps made between relaxations in fixed cells.", "The space group and the ground state are the bulk crystal's, as are the sizes of the errors in the later notes, though their warnings about the method hold for the layer too.", "The remaining notes are on the crystal's structure and ground state.", "Without a U, r²SCAN+rVV10 can turn an insulating oxide or halide with moments into a metal."], "caution": "Some of these results are doubtful; see the notes after them.", "structure": {"free_layer": {"layer_group_in_its_standard_setting": "c2/m11", "cell": {"a": 3.83, "b": 7.034, "gamma": 90.0}, "columns": ["element", "x", "y", "height_Å", "moment_within_its_sphere_μB"], "atoms": [["Gd", 0.0, 0.1273, -1.476, -6.9], ["Gd", 0.5, 0.6273, -1.476, 6.9], ["Gd", 0.0, 0.8727, 1.476, 6.9], ["Gd", 0.5, 0.3727, 1.476, -6.9], ["C", 0.0, 0.4216, -0.368, 0.03], ["C", 0.5, 0.9215, -0.368, -0.03], ["C", 0.0, 0.5784, 0.368, -0.03], ["C", 0.5, 0.0784, 0.368, 0.03], ["Br", 0.0, 0.7853, -3.358, -0.01], ["Br", 0.5, 0.2853, -3.358, 0.01], ["Br", 0.0, 0.2147, 3.358, 0.01], ["Br", 0.5, 0.7147, 3.358, -0.01]], "relaxed_in": "r²SCAN+rVV10"}, "bulk_crystal": {"cell": {"a": 7.034, "b": 3.83, "c": 9.974, "beta": 99.9}, "sites": [["Gd", "4i", 0.0906, 0, 0.35], ["C", "4i", 0.4124, 0, 0.4626], ["Br", "4i", 0.2978, 0, 0.8412]], "relaxed_in": "r²SCAN+rVV10", "starting_structure": "a calculated one from the Materials Project"}}, "values": {"exfoliation_energy_meV_per_Å2": 14.5, "exfoliation_energy_meV_per_atom": 33, "layer_band_gap_eV": 0.0, "layer_states_at_fermi_level_per_eV_per_atom": 0.29, "layer_band_overlap_eV": 0.38, "layer_work_function_eV": 4.63, "layer_magnetic_order": "antiferromagnetic", "layer_thickness_between_outermost_nuclei_Å": 6.72, "layer_strain_when_freed_percent": 0.0, "layer_spacing_in_the_crystal_Å": 9.83, "shortest_contact_between_layers_Å": 3.86}, "ground_state": {"method": "r²SCAN+rVV10", "program": "dft", "energy_above_hull_meV_per_atom": 0, "magnetic_order": "antiferromagnetic"}, "notes_on_the_results": {"notes": ["The layer's bands overlap only slightly, and the method makes gaps too narrow, so the real layer may have one.", "The cell given is the layer's magnetic one, with 2 times the area of its chemical cell.", "The remaining notes are on the crystal's structure and ground state.", "r²SCAN+rVV10 can choose the wrong magnetic order in a metal."]}, "run_times": {"this_property": ["r²SCAN+rVV10 single point, 7 runs (12 atoms, spin-polarised): from 16 s (120 k-points, cell with vacuum) to 60 s (840 k-points) on 16 vCPUs (AMD EPYC), summing to 4.9 min.", "r²SCAN+rVV10 relaxation in a fixed cell, 3 runs (12 atoms, 120 k-points, spin-polarised, cell with vacuum): from 23 s (5 steps) to 35 s (6 steps) on 16 vCPUs (AMD EPYC), summing to 84 s.", "r²SCAN+rVV10 single point with band energies, 3 runs (12 atoms, 120 k-points, spin-polarised, cell with vacuum): from 28 s (bands at 58 k-points) to 41 s (bands at 129 k-points) on 16 vCPUs (AMD EPYC), summing to 1.8 min.", "Together these used 2.1 vCPU-hours."]}}